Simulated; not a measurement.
{"formula": "SmAsTe", "space_group": "Pnma", "property": "orbital make-up of the electronic states", "method": {"name": "r²SCAN+rVV10, with Löwdin's projections of the states", "program": "our DFT code", "known_error": "In our tests on 61 crystals, our DFT code and VASP agreed within 0.05 eV on a centre and 1 point on a share nine times in ten, but another choice of orbitals often changes a share by 10 to 60% of itself, and typically moves a centre by 0.1 eV, or by 0.3 for an early metal's d and 0.7 for a metal's p."}, "notes": ["Our DFT code projects the states on free atoms' orbitals, made orthogonal by Löwdin's method, and our own script averages over energy, so counts and shares are approximate.", "A shell's centre is the mean energy of the middle 80% of its filled states, over all its element's atoms, and its marks are the means around their 10% and 90% points. Its count includes its share of the bonds, so a formally empty shell has one too.", "Energies are from the valence-band top, and states are counted down to −17 eV. A shell may have gaps between its marks, so its centre is a mean and needn't be a level. Weight in a distant band can pull a mark far out, and the centre too.", "The shares of the highest filled and the lowest empty state are means over any states that are degenerate with them. Those within 0.3 eV can differ, since a flatter band nearby can outweigh that state.", "The rest of the states lies in shells that aren't named, such as most elements' outer s, or in no orbital, as between the atoms. Most metals' empty p shells aren't projected on, so their neighbours' counts and shares take in part of that weight.", "The d shell of Sm is wide enough to take in part of the neighbours' states, so its weight in the filled states can be too high.", "These states are calculated without spin–orbit coupling, which would split Te 5p.", "The remaining notes are on the crystal's structure and ground state.", "Sm is calculated as trivalent, with its 4f electrons held in the core, so their moment and levels are left out. Its PAW file is pslibrary's, regenerated with an added f projector that was set by agreement with VASP.", "Sm's empty 4f level may really lie below the conduction band, and narrow the gap.", "Without spin–orbit coupling, a narrow gap in r²SCAN+rVV10 of a compound of Sb, Te, Hg or Tl can be too wide as well as too narrow.", "The ground state's values with spin–orbit coupling are our DFT code's without it, plus the changes that VASP finds in r²SCAN, since our DFT code can't add it with our PAW files that hold 4f electrons in the core."], "caution": "The crystal's structure or ground state is in some doubt; see the notes after the results.", "structure": {"cell": {"a": 7.636, "b": 4.085, "c": 10.048}, "sites": [["Sm", "4c", 0.2285, 0.25, 0.1583], ["As", "4c", 0.0938, 0.25, 0.4613], ["Te", "4c", 0.0874, 0.25, 0.8516]], "relaxed_in": "r²SCAN+rVV10", "starting_structure": "a measured one from the Crystallography Open Database"}, "values": {"filled_shells": {"Sm 5d": {"electrons_per_atom": 2.1, "centre_eV": null, "lower_mark_eV": null, "upper_mark_eV": -1.2}, "As 4s": {"electrons_per_atom": 1.7, "centre_eV": -10.7, "lower_mark_eV": -12.9, "upper_mark_eV": -5.8}, "As 4p": {"electrons_per_atom": 3.4, "centre_eV": -2.97, "lower_mark_eV": -6.5, "upper_mark_eV": -1.1}, "Te 5s": {"electrons_per_atom": 1.7, "centre_eV": -11.14, "lower_mark_eV": -11.6, "upper_mark_eV": -9.8}, "Te 5p": {"electrons_per_atom": 4.4, "centre_eV": -2.67, "lower_mark_eV": -4.5, "upper_mark_eV": -1.2}}, "shares_within_0.3_eV_of_the_valence_band_top_percent": {"As 4p": 44, "Te 5p": 35, "Sm 5d": 11, "As 4s": 5, "Te 5s": 2, "the rest": 4}, "shares_within_0.3_eV_of_the_conduction_band_bottom_percent": {"Sm 5d": 42, "As 4p": 33, "Te 5p": 11, "As 4s": 5, "Te 5s": 2, "the rest": 7}, "shares_of_the_highest_filled_state_percent": {"As 4p": 42, "Te 5p": 40, "Sm 5d": 6, "As 4s": 6, "Te 5s": 2, "the rest": 5}, "shares_of_the_lowest_empty_state_percent": {"As 4p": 43, "Sm 5d": 32, "As 4s": 9, "Te 5p": 7, "Te 5s": 1, "the rest": 8}}, "ground_state": {"method": "r²SCAN+rVV10", "program": "our DFT code", "energy_above_hull_meV_per_atom": 0, "magnetic_order_without_4f_moments": "none"}, "notes_on_the_results": {"notes": ["Part of Sm 5d lies far down, among the s bands, which pull its lower mark down to −9.7 eV, and can pull its centre too, which comes out at −3.10 eV, so neither is given as a value.", "The remaining notes are on the crystal's structure and ground state.", "Learned potentials relaxed some other structures of this formula and put them higher, and DFT didn't calculate them, so one may still be lower.", "The ground state's band edges weren't searched for again with spin–orbit coupling, so its gap with that may be too wide."]}, "run_times": {"this_property": ["Our DFT code, r²SCAN+rVV10 single point with density of states (12 atoms, 84 k-points, 672-point k-mesh for the density of states): 44 s on 16 vCPUs (AMD EPYC)."]}}